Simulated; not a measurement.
{"formula": "Zn3Mn3O8", "space_group": "C2/m", "property": "surface energy and band edges", "of": {"face": "(2 0 -1)", "terminations": ["Zn, with Zn at 0.72 Å and O at 1.23 Å beneath it as cut", "Zn, with O at 0.51 Å beneath it as cut"]}, "method": {"name": "r²SCAN on a slab, with HSE06 for the band edges that are marked so", "program": "dft", "known_error": "Magnets with a gap are untested, and on ten faces of other crystals ionisation energies were on average 0.8 eV too low in r²SCAN and 0.4 eV off in HSE06, and up to 1.7 and 1.1 too low."}, "notes": ["The slab was started in the crystal's magnetic order, and no other was tried at the face.", "The moments are sizes, for each element's outermost atoms, however deep those lie. Each is within a sphere whose radius is about 0.4 of its atom's shortest bond, so a change in that bond at the face changes the value by that alone.", "The cut breaks 16.4 Zn–O (1.95 to 2.11 Å) bonds per nm², for the two new faces together.", "The slab's two sides differ, so its energy and stress are their means, and any pair of numbers is in the order of the terminations.", "The slab's atoms weren't shaken in DFT, so any distortion that orders the orbitals at the face may have been missed. In our tests with a U on six faces whose ions have a choice of orbitals, shaking lowered two surface energies, by 12 and 23%.", "The slab is bare and stoichiometric. A learned potential (PET-OMat) chose its cut and starting positions, from which r²SCAN relaxed it, with its middle held. A reconstruction may have been missed.", "The remaining notes are on the crystal's structure and ground state.", "r²SCAN can choose the wrong magnetic order, or give one to a crystal that really has none."], "caution": "Some of these results are doubtful; see the notes after them.", "values": {"mean_surface_energy_J_per_m2": 1.22, "ionisation_energy_eV": [4.84, 5.26], "electron_affinity_eV": [4.73, 5.15], "ionisation_energy_hse06_eV": [6.2, 6.52], "electron_affinity_hse06_eV": [4.71, 5.04], "mean_tensile_surface_stress_averaged_over_directions_N_per_m": 1.0, "outer_atoms_move_out_from_slab_middle_A": [{"Zn": 0.13}, {"Zn": -0.52}], "moment_within_spheres_of_topmost_atoms_μB": [{"Mn": {"least": 2.51, "greatest": 3.29}}, {"Mn": {"least": 2.56, "greatest": 3.23}}], "their_moment_within_spheres_in_the_crystal_μB": [{"Mn": {"least": 2.6, "greatest": 3.28}}, {"Mn": {"least": 2.6, "greatest": 3.28}}]}, "structure": {"cell": {"a": 10.101, "b": 5.961, "c": 6.005, "beta": 125.58}, "sites": [["Zn", "2a", 0, 0, 0], ["Zn", "4i", 0.3751, 0, 0.6012], ["Mn", "2c", 0, 0, 0.5], ["Mn", "4e", 0.25, 0.25, 0], ["O", "4i", 0.231, 0, 0.7173], ["O", "4i", 0.2466, 0, 0.1988], ["O", "8j", 0.0142, 0.2257, 0.7437]], "relaxed_in": "r²SCAN", "starting_structure": "a guess, made by putting other elements into another crystal's structure, and relaxing or resizing it with learned potentials", "slab": {"atoms": 70, "thickness_A": 24.1, "surface_cell": {"a": 5.93, "b": 5.93, "gamma": 119.7}}}, "ground_state": {"method": "r²SCAN", "program": "dft", "energy_above_hull_meV_per_atom": 18, "magnetic_order": "ferromagnetic", "kind_of_order_is_decided_in_this_method": false}, "notes_on_the_results": {"notes": ["A thinner slab gives 1.26 J/m² at the end of its relaxation, but 1.23 in its final run, which may be in another state of its spins or orbitals.", "In r²SCAN+U (U = 1.7 eV on Mn) the crystal has a gap of 0.25 eV. Here it's relaxed and cut without the U, which our slabs keep only for closed shells, or for magnets with a clear gap. The slab's d or f electrons may still have settled in other orbitals than the crystal's, which isn't checked directly.", "Another cut of this face gives 1.26 J/m².", "The remaining notes are on the crystal's structure and ground state.", "The magnetic order is undecided, since the lowest states are too close to rank with confidence.", "The gap depends on the order: in r²SCAN and on the same k-points, another state, with opposed spins and no net moment, has a gap that is 0.31 eV wider.", "Without a U, the gap in r²SCAN of a compound with moments on an open d shell can be several times too narrow."]}, "run_times": {"this_property": ["The learned potential PET-OMat, first guess at the structure, which DFT may not use (14 atoms): 9 s on 4 vCPUs (AMD EPYC).", "The learned potential PET-OMat, screening and relaxations of candidate slabs, 3 runs (at most 96 atoms): from 2.6 min (1 face) to 5.0 min (12 faces) on 16 vCPUs (Intel Xeon), summing to 11 min.", "r²SCAN single point, 35 runs (spin-polarised): from 10 s (14 atoms, 175 k-points) to 22 min (70 atoms, 100 k-points, cell with vacuum) on 16 vCPUs (Intel Xeon), summing to 2.8 h.", "r²SCAN single point (140 atoms, 49 k-points, spin-polarised, cell with vacuum): 39 min on 32 vCPUs (Intel Xeon).", "r²SCAN relaxation in a fixed cell, 14 runs (spin-polarised, cell with vacuum): from 81 s (42 atoms, 16 k-points, 7 steps) to 26 min (70 atoms, 49 k-points, 11 steps) on 16 vCPUs (Intel Xeon), summing to 91 min.", "HSE06 single point with band energies (14 atoms, 48 k-points, bands at 2 k-points, spin-polarised): 42 s on 16 vCPUs (Intel Xeon).", "r²SCAN single point with band energies, 2 runs (14 atoms, bands at 1 k-point, spin-polarised): 15 s (48 k-points) and 28 s (5×5×5 k-mesh) on 4 vCPUs (Intel Xeon).", "r²SCAN single point with band energies, 5 runs (spin-polarised, cell with vacuum): from 7.8 min (70 atoms, 25 k-points, bands at 38 k-points) to 14 min (140 atoms, 16 k-points, bands at 20 k-points) on 16 vCPUs (Intel Xeon), summing to 59 min.", "HSE06 single point, 6 runs (spin-polarised, cell with vacuum): from 3.9 min (42 atoms, 9 k-points) to 22 min (84 atoms, 6 k-points) on 16 vCPUs (Intel Xeon), summing to 70 min.", "Together these used 126 vCPU-hours.", "These runs were for 6 cuts of its faces together."]}}